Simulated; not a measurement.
{"formula": "NaScVF6", "space_group": "P4_2nm", "property": "orbital make-up of the electronic states", "method": {"name": "r²SCAN+U (U = 1 eV on V), with Löwdin's projections of the states", "program": "our DFT code", "known_error": "In our tests on eleven compounds of Cr to Ni, VASP's U, which acts on other orbitals than our DFT code's, gave the d states 1 to 9 points more of the valence edge, in one made the lowest empty state another band's, and moved the d states' centre up by up to 0.4 eV and the anion's p down by up to 0.6 in the five where those were compared, while another choice of orbitals often changes a share by 10 to 60% of itself."}, "notes": ["Our DFT code projects the states on free atoms' orbitals, made orthogonal by Löwdin's method, and our own script averages over energy, so counts and shares are approximate.", "A shell's centre is the mean energy of the middle 80% of its filled states, over all its element's atoms, and its marks are the means around their 10% and 90% points. Its count includes its share of the bonds, so a formally empty shell has one too.", "What a shell has below the lowest energy that is counted, as in the 2s bands of N, O and F, is left out, so its count can be short.", "Energies are from the valence-band top, and states are counted down to −12 eV. A shell may have gaps between its marks, so its centre is a mean and needn't be a level. Weight in a distant band can pull a mark far out, and the centre too.", "The U lowers the filled states of the shell that it acts on and raises the empty ones, so these figures depend on its size.", "The shares of the highest filled and the lowest empty state are means over any states that are degenerate with them. Those within 0.3 eV can differ, since a flatter band nearby can outweigh that state.", "The rest of the states lies in shells that aren't named, such as most elements' outer s, or in no orbital, as between the atoms. Most metals' empty p shells aren't projected on, so their neighbours' counts and shares take in part of that weight.", "The d shell of Sc is wide enough to take in part of the neighbours' states, so its weight in the filled states can be too high.", "The remaining notes are on the crystal's structure and ground state.", "In our tests on five chlorides and bromides, the gap in r²SCAN with a U was up to 1.5 eV too narrow. We have tested no fluoride, whose gap may be several eV too narrow.", "r²SCAN+U can choose the wrong magnetic order, or give one to a crystal that really has none."], "caution": "The crystal's structure or ground state is in some doubt; see the notes after the results.", "values": {"filled_shells": {"Sc 3d": {"electrons_per_atom": 1.0, "centre_eV": -6.91, "lower_mark_eV": -7.5, "upper_mark_eV": -5.8}, "V 3d": {"electrons_per_atom": 3.4, "centre_eV": -0.69, "lower_mark_eV": -6.5, "upper_mark_eV": 0.0}, "F 2p": {"electrons_per_atom": 5.7, "centre_eV": -6.22, "lower_mark_eV": -7.3, "upper_mark_eV": -5.3}}, "shares_within_0.3_eV_of_the_valence_band_top_percent": {"V 3d": 92, "F 2p": 7, "Sc 3d": 1, "the rest": 1}, "shares_within_0.3_eV_of_the_conduction_band_bottom_percent": {"Sc 3d": 88, "F 2p": 8, "V 3d": 2, "the rest": 2}, "shares_of_the_highest_filled_state_percent": {"V 3d": 91, "F 2p": 7, "Sc 3d": 1}, "shares_of_the_lowest_empty_state_percent": {"Sc 3d": 78, "V 3d": 7, "F 2p": 5, "the rest": 10}, "other_spins_edge_below_the_valence_band_top_eV": 4.92, "other_spins_edge_above_the_conduction_band_bottom_eV": 0.09, "top_and_bottom_have_opposite_spins": false}, "structure": {"cell": {"a": 4.915, "c": 9.778}, "sites": [["Na", "2a", 0, 0, 0], ["Sc", "2a", 0, 0, 0.3335], ["V", "2a", 0, 0, 0.6688], ["F", "4c", 0.1824, 0.1824, 0.4963], ["F", "4c", 0.201, 0.201, 0.1841], ["F", "4c", 0.2088, 0.2088, 0.8231]], "relaxed_in": "r²SCAN+U (U = 1 eV on V)", "starting_structure": "a calculated one from the Alexandria database"}, "ground_state": {"method": "r²SCAN+U", "program": "our DFT code", "energy_above_hull_meV_per_atom": 8, "magnetic_order": "ferromagnetic", "kind_of_order_is_decided_in_this_method": false}, "notes_on_the_results": {"notes": ["The remaining notes are on the crystal's structure and ground state.", "The magnetic order is undecided, since the lowest states are too close to rank with confidence.", "The gap depends on the order: in r²SCAN+U and on the same k-points, another state, with opposed spins and no net moment, has a gap that is 0.05 eV wider."]}, "run_times": {"this_property": ["Our DFT code, r²SCAN+U single point with density of states (18 atoms, 75 k-points, 726-point k-mesh for the density of states, spin-polarised): 85 s on 16 vCPUs (Intel Xeon)."]}}